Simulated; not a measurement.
{"formula": "Pr2O3", "space_group": "Ia-3", "property": "vacancy", "of": {"defect": "Pr vacancy", "site": ["Pr", "24d", 0.2804, 0, 0.25], "charge": 0}, "method": {"name": "r²SCAN supercell, relaxed in a fixed cell", "program": "our DFT code", "known_error": "In 25 pure metals the vacancy's energy was 0.3 eV from the measured one on average and up to 1.1 eV off, and five vacancies other than O's in compounds with a gap were 0.2 to 1.1 eV too low; no alloy or metallic compound was checked, and of magnetic compounds only two oxides, whose O vacancies were 0.3 and 0.9 eV too high."}, "notes": ["It is in a supercell of 80 atoms that repeats every 11.3 Å.", "The 4f electrons of Pr are held in the core, so a vacancy's electrons or holes can't change their number here. If they do in the real crystal, the vacancy takes less energy.", "In the compound the chemical potential of Pr is at most its element's, and wherever it is lower, the vacancy costs less by as much.", "Only the neutral defect was calculated, though in a crystal with a gap a charged one may cost less.", "An element's sites are numbered in the order in which the structure lists them.", "The remaining notes are on the crystal's structure and ground state.", "Pr is calculated as trivalent, with its 4f electrons held in the core, so their moment and levels are left out. Its PAW file is pslibrary's, regenerated with an added f projector that was set by agreement with VASP.", "Pr's filled 4f level can really lie above the anions' bands, and narrow the gap greatly.", "The gap in r²SCAN is usually too narrow, unless a real 4f level lies inside it."], "caution": "Some of these results are doubtful; see the notes after them.", "values": {"formation_energy_with_its_atom_put_in_its_element_eV": 12.73, "the_same_with_no_atom_moved_eV": 14.86, "element_as": "double hcp Pr (space group P6_3/mmc)", "change_of_net_moment_without_4f_moments_muB": 1.0}, "structure": {"cell": {"a": 11.264}, "sites": [["Pr", "8a", 0, 0, 0], ["Pr", "24d", 0.2804, 0, 0.25], ["O", "48e", 0.1007, 0.1406, 0.6284]], "relaxed_in": "r²SCAN", "starting_structure": "a calculated one from the Materials Project"}, "ground_state": {"method": "r²SCAN", "program": "our DFT code", "energy_above_hull_meV_per_atom": 0, "magnetic_order_without_4f_moments": "none"}, "notes_on_the_results": {"notes": ["Those differ slightly, which adds to the error of any difference between the runs, and can by itself fail a check.", "Of the sites that DFT relaxed, the cheapest is Pr2.", "Relaxing moves the nearest atoms: 6 O by between 0.23 Å inwards and 0.39 Å outwards. That counts only the distance from the site, and the whole move is up to 1.07 Å. The distances that shorten by 0.4 Å or more, to under 3.6 Å, are 1 O–O from 3.35 to 1.33 Å, 2 O–Pr from 4.26 to 3.59 Å and 4 O–O from 3.72 to 3.20 Å.", "The crystal's gap in r²SCAN is 4.07 eV, and the vacancy leaves 1.0 empty states in it, about 1.3 eV above the valence band. Its filled levels lie up to about 0.3 eV above the valence band.", "Many real oxides, nitrides and halides trap a hole on one or two anions beside a cation's vacancy, and a functional without exact exchange tends to spread it. So such a vacancy's empty levels may lie much deeper in the gap, and nothing here shows that it is a shallow acceptor.", "A learned potential (PET-OMat) gave DFT its first guesses. It also pushed the atoms around this vacancy to look for other minima, and the lowest that it reached in that way led DFT to the form that counts. Such a search can miss a still lower one. Ten further starting structures for DFT had a new bond between two of the vacancy's anions, or one anion moved into the empty site. Those gave no clearly lower form. Also relaxed: Pr1 from a starting structure with bonded anions, 0.46 eV higher (its largest move is O's 2.47 Å and its shortest new contact is O–O at 1.34 Å); Pr1 from a starting structure with an anion in the empty site, 0.49 eV higher (its largest move is O's 1.66 Å and its shortest new contact is O–O at 1.34 Å); Pr1 from a pushed guess, 0.53 eV higher (its largest move is O's 1.48 Å and its shortest new contact is O–O at 1.34 Å); Pr2 from a starting structure with bonded anions, 0.73 eV higher; Pr2 from a starting structure with bonded anions, 0.81 eV higher; Pr2 from a starting structure with bonded anions, 0.89 eV higher; Pr1 from its first guess, 1.25 eV higher; Pr2 from its first guess, 1.29 eV higher."]}, "run_times": {"this_property": ["The learned potential PET-OMat, relaxations of a supercell with a vacancy (79 atoms, 2 defect positions): 60 s on 16 vCPUs (Intel Xeon).", "Our DFT code, r²SCAN relaxation in a fixed cell, 32 runs (4 k-points): from 24 s (79 atoms, 4 steps) to 3.4 min (79 atoms, spin-polarised, 11 steps) on 16 vCPUs, summing to 45 min.", "Our DFT code, r²SCAN single point, 36 runs: from 12 s (40 atoms, 54 k-points) to 96 s (79 atoms, 4 k-points, spin-polarised) on 16 vCPUs, summing to 29 min.", "Our DFT code, r²SCAN single point (40 atoms, 2×2×2 k-mesh): 12 s on 4 vCPUs (Intel Xeon).", "Our DFT code, r²SCAN single point, 2 runs (79 atoms, 4 k-points, spin-polarised): 4.6 to 21 min each on 16 vCPUs.", "Together these used 27 vCPU-hours.", "Its runs, timed or not, include those on the perfect crystal, but not any shared ones behind its element's energy."]}}